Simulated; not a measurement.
{"material": "amorphous SiO₂/largely crystalline HfO₂ with an oxide layer of 50% Mg and 50% Zr", "family": "dipole layers between amorphous silica and largely crystalline hafnia", "design": {"dopant": "Zr", "codopant": "Mg", "share": 50}, "added_cations_1e14_per_cm2": {"Mg": 3.63, "Zr": 3.63}, "method": "Learned potentials made this structure. NEP89 quenched the two films, and PET-MAD relaxed them, and then, with every mass set to 25 u, melted the middle of the stack at 5000 K, held it at 3200 K for 4.5 ps, cooled it to 1400 K in 9 ps and then to 100 K, and relaxed it. r²SCAN at 500 eV (PAW, Γ point, dipole correction) then relaxed it for up to 12 steps, towards 0.12 eV/Å. Atoms tagged 0 stayed where the potentials put them, and those tagged 2 moved as one body. The undoped stacks' and crystalline oxides' values were calculated beforehand in the DFT code, with the same PAW files. A threshold shift is the vacuum step of a blank, which is the same stack with a layer of HfO₂, less this stack's.", "check_against_measurements": "This method missed its check: for six elements, differences between mean shifts were 0.32 V off, where 0.25 was allowed and predicting no change gives 0.44. That supports a large change's direction, and not its size. The other quantities are unchecked. No measured shift was compared for Zr.", "limits": "There is no silicon channel, gate metal or fixed charge, and the layer was put at the interface by hand. The potentials have no explicit long-range electrostatics. PET-MAD's energies favour large dipoles more than r²SCAN's do, so it probably exaggerates differences between layers. The slab's free faces can set its gap. The melt's height is fixed by an assumed volume for each oxide, which the added thickness mostly repeats.", "note": "This is one small glass. Its step scatters from glass to glass by 0.6 to 1.2 V, depending on the layer, so only the mean of many is a prediction. A state's shares are as the DFT code divides it among the atoms, and another division would give other shares.", "zero_of_the_shifts": "The blank only adds HfO₂ to HfO₂, which should shift nothing, yet its vacuum step lies 0.26 ± 0.05 V from that of the stack with no layer, for an unknown cause. So the zero of these shifts is unsure by about that much, and those from the blank were mostly more negative than the measured ones. This layer's mean shift is negative from the blank and positive from the stack with no layer, so the calculation doesn't show which way it moves a threshold.", "threshold_shift_of_all_cells_V": {"mean": -0.186, "standard_error": 0.068, "cells": 127, "mean_from_the_stack_with_no_layer": 0.075}, "r2SCAN": {"vacuum_step_hafnia_less_silica_eV": -1.913, "slab_gap_eV": 3.31, "highest_filled_state_shares": {"Si": 0.03, "O": 0.95, "Hf": 0.0, "Zr": 0.01, "Mg": 0.01}, "lowest_empty_state_shares": {"Si": 0.0, "O": 0.43, "Hf": 0.56, "Zr": 0.01, "Mg": 0.0}, "threshold_shift_V": 0.047, "largest_force_left_eV_per_angstrom": 0.335, "dopants": {"Mg": {"effective_coordination_number": 4.56, "oxygen_bond_angstrom": 2.043, "share_of_its_oxygens_on_Si": 0.6, "share_of_its_oxygens_on_Hf": 0.33}, "Zr": {"effective_coordination_number": 5.06, "oxygen_bond_angstrom": 2.075, "share_of_its_oxygens_on_Si": 0.55, "share_of_its_oxygens_on_Hf": 0.5}}, "Si_O_Si_bridges": 40, "oxygens_on_one_Si": 16, "O_O_bonds": 0}, "structure_from_the_learned_potentials": {"cell_angstrom": [10.5, 10.5, 29.0], "elements": "Si O O O O Si O Si O O O O O O O O Si O O O O Si Si O Si Si Si Si O O O O O O O O O Si O O O Si Si O O O Si O Si Si Si Si O O Si O O O O O O O Si Si O O Si Si O Si O O O O O O O Hf O O O O O O Hf Hf Hf Hf Hf Hf Hf O O Hf Hf Hf Hf Hf Hf Hf Hf Hf Hf O O O O O Hf O O O Hf O O Hf O O O O O O O O O O O O O Hf O O Hf O O O O O Hf O O O O O Zr Mg O Mg O O Mg O O O O Zr O Zr O O O Mg O Zr", "tags": "00000110011001011111111110001000100000011011111001110100100101001111111022111212111212111222212111111221221221112122111222122212221122221112211211111111111111111111", "positions_angstrom": [[9.438, 1.567, 7.54], [3.667, 6.087, 7.7], [10.252, 8.343, 5.92], [7.912, 2.169, 7.693], [0.241, 3.894, 8.821], [2.242, 8.224, 13.842], [8.505, 2.268, 13.39], [0.986, 3.529, 7.448], [6.335, 0.138, 7.455], [5.827, 6.249, 12.24], [4.502, 0.244, 11.459], [3.45, 8.221, 9.223], [4.907, 9.695, 5.563], [1.776, 2.298, 10.452], [9.073, 8.654, 8.419], [2.496, 4.03, 12.453], [1.44, 4.194, 13.646], [6.682, 1.729, 11.687], [2.706, 6.815, 14.528], [2.32, 1.394, 12.767], [3.051, 8.588, 12.416], [6.106, 7.108, 10.891], [7.32, 1.265, 13.084], [0.347, 5.319, 13.34], [10.388, 5.083, 9.904], [6.342, 1.71, 7.81], [2.511, 9.424, 8.633], [1.383, 8.343, 6.123], [0.752, 8.057, 13.237], [2.467, 2.821, 7.57], [5.47, 8.047, 7.503], [5.261, 2.635, 6.994], [0.424, 2.864, 13.478], [9.355, 0.16, 6.76], [1.267, 4.969, 6.774], [10.402, 2.577, 6.684], [9.43, 6.233, 9.16], [3.481, 10.419, 5.975], [10.253, 1.352, 8.934], [1.727, 10.242, 9.783], [5.34, 6.421, 9.643], [2.72, 5.62, 6.453], [5.47, 3.045, 14.663], [9.521, 4.307, 11.093], [5.756, 1.678, 9.335], [5.419, 8.52, 11.18], [2.765, 2.61, 11.717], [7.583, 8.795, 6.174], [6.082, 9.27, 6.639], [5.317, 1.532, 10.866], [4.545, 9.313, 12.248], [9.039, 7.691, 9.738], [2.229, 6.995, 5.689], [0.059, 0.74, 11.611], [9.071, 9.065, 6.831], [2.196, 9.582, 5.404], [0.092, 0.331, 14.157], [1.453, 8.596, 7.729], [3.56, 4.339, 5.787], [7.585, 7.487, 10.435], [3.37, 10.364, 7.615], [9.949, 8.35, 10.912], [4.518, 7.212, 8.512], [3.714, 2.834, 6.473], [8.947, 4.71, 15.278], [1.161, 5.852, 10.468], [0.717, 1.292, 13.045], [6.591, 5.836, 13.611], [5.701, 3.039, 16.285], [0.788, 1.046, 10.133], [4.281, 2.72, 11.229], [3.457, 1.497, 5.544], [0.331, 9.874, 21.569], [3.836, 2.1, 21.777], [0.257, 4.424, 18.013], [3.171, 4.458, 17.329], [9.268, 1.84, 17.621], [7.334, 0.628, 23.158], [5.604, 3.369, 19.954], [7.33, 9.874, 21.571], [6.183, 1.59, 14.274], [1.84, 3.516, 19.925], [3.594, 2.131, 18.583], [5.582, 7.035, 23.589], [7.604, 7.175, 19.439], [3.834, 0.626, 23.156], [9.199, 5.408, 17.027], [6.245, 0.955, 16.564], [3.9, 9.33, 16.322], [2.082, 8.465, 22.054], [9.083, 3.218, 22.073], [9.081, 4.592, 23.543], [2.084, 1.778, 23.593], [2.117, 6.012, 16.255], [5.583, 8.465, 22.053], [0.324, 9.083, 19.209], [0.376, 2.415, 18.693], [7.415, 2.898, 19.118], [3.823, 4.231, 19.301], [3.885, 7.501, 19.147], [3.238, 0.451, 19.636], [7.332, 5.884, 23.168], [3.832, 5.885, 23.167], [5.693, 8.055, 19.921], [9.082, 7.034, 23.589], [5.581, 9.839, 23.52], [7.735, 6.879, 17.477], [2.08, 4.592, 23.542], [5.584, 3.217, 22.074], [0.0, 9.674, 17.352], [7.718, 10.207, 13.058], [0.531, 7.222, 18.667], [0.332, 5.884, 23.166], [6.301, 6.723, 14.942], [3.83, 4.625, 21.588], [0.333, 0.628, 23.157], [9.261, 2.926, 19.954], [3.351, 7.466, 17.15], [3.907, 9.651, 18.363], [0.331, 4.626, 21.587], [5.582, 4.593, 23.542], [7.333, 4.626, 21.587], [2.242, 8.726, 19.976], [0.333, 2.103, 21.778], [9.085, 9.837, 23.522], [2.081, 7.034, 23.587], [4.165, 0.818, 16.286], [3.833, 7.348, 21.772], [0.332, 7.348, 21.77], [9.083, 8.464, 22.054], [7.966, 0.155, 15.763], [9.018, 5.834, 19.707], [2.084, 3.217, 22.073], [9.084, 1.777, 23.595], [7.332, 7.348, 21.771], [7.334, 2.102, 21.779], [2.63, 5.969, 19.63], [5.074, 5.82, 18.624], [0.561, 5.523, 19.698], [5.585, 1.777, 23.596], [2.084, 9.839, 23.522], [1.298, 0.649, 19.338], [8.951, 8.586, 19.881], [3.828, 9.873, 21.569], [9.948, 0.594, 16.191], [1.187, 7.513, 11.32], [5.886, 9.351, 16.376], [9.604, 9.31, 12.758], [2.465, 9.364, 14.953], [1.23, 1.876, 16.769], [6.209, 5.599, 16.956], [6.208, 4.261, 13.903], [8.138, 5.896, 13.137], [3.897, 2.927, 14.519], [6.66, 1.229, 18.403], [9.116, 4.138, 13.023], [1.884, 4.234, 15.194], [3.079, 2.628, 16.397], [8.805, 8.28, 14.333], [7.565, 4.288, 17.775], [0.247, 6.52, 16.107], [9.928, 6.748, 14.291], [5.188, 9.277, 13.734], [7.052, 8.923, 14.683]]}, "structure_after_r2SCAN": {"cell_angstrom": [10.5, 10.5, 29.0], "elements": "Si O O O O Si O Si O O O O O O O O Si O O O O Si Si O Si Si Si Si O O O O O O O O O Si O O O Si Si O O O Si O Si Si Si Si O O Si O O O O O O O Si Si O O Si Si O Si O O O O O O O Hf O O O O O O Hf Hf Hf Hf Hf Hf Hf O O Hf Hf Hf Hf Hf Hf Hf Hf Hf Hf O O O O O Hf O O O Hf O O Hf O O O O O O O O O O O O O Hf O O Hf O O O O O Hf O O O O O Zr Mg O Mg O O Mg O O O O Zr O Zr O O O Mg O Zr", "tags": "00000110011001011111111110001000100000011011111001110100100101001111111022111212111212111222212111111221221221112122111222122212221122221112211211111111111111111111", "positions_angstrom": [[9.438, 1.567, 7.54], [3.667, 6.087, 7.7], [10.252, 8.343, 5.92], [7.912, 2.169, 7.693], [0.241, 3.894, 8.821], [2.44, 8.608, 13.728], [8.904, 2.45, 13.312], [0.986, 3.529, 7.448], [6.335, 0.138, 7.455], [6.026, 6.318, 12.218], [4.916, 0.515, 11.632], [3.45, 8.221, 9.223], [4.907, 9.695, 5.563], [1.955, 2.424, 10.314], [9.073, 8.654, 8.419], [2.731, 4.303, 12.22], [1.743, 4.563, 13.45], [7.023, 2.089, 11.552], [3.03, 7.203, 14.315], [2.548, 1.72, 12.672], [3.259, 9.058, 12.389], [6.165, 7.222, 10.88], [7.668, 1.534, 12.921], [0.682, 5.712, 13.058], [10.447, 5.117, 9.841], [6.342, 1.71, 7.81], [2.511, 9.424, 8.633], [1.383, 8.343, 6.123], [0.962, 8.37, 13.137], [2.467, 2.821, 7.57], [5.47, 8.047, 7.503], [5.261, 2.635, 6.994], [0.704, 3.23, 13.408], [9.355, 0.16, 6.76], [1.267, 4.969, 6.774], [10.402, 2.577, 6.684], [9.43, 6.233, 9.16], [3.481, 10.419, 5.975], [10.253, 1.352, 8.934], [1.789, 10.34, 9.746], [5.345, 6.507, 9.693], [2.72, 5.62, 6.453], [6.031, 3.338, 14.52], [9.655, 4.427, 11.126], [5.842, 1.709, 9.326], [5.581, 8.648, 11.303], [2.969, 2.857, 11.532], [7.583, 8.795, 6.174], [6.082, 9.27, 6.639], [5.588, 1.777, 10.881], [4.791, 9.569, 12.325], [9.084, 7.706, 9.725], [2.229, 6.995, 5.689], [0.246, 0.981, 11.575], [9.071, 9.065, 6.831], [2.196, 9.582, 5.404], [0.412, 0.669, 14.084], [1.453, 8.596, 7.729], [3.56, 4.339, 5.787], [7.619, 7.572, 10.378], [3.37, 10.364, 7.615], [10.023, 8.321, 10.903], [4.518, 7.212, 8.512], [3.714, 2.834, 6.473], [9.455, 5.192, 15.115], [1.296, 5.842, 10.246], [0.943, 1.637, 12.949], [6.994, 6.123, 13.488], [6.26, 3.286, 16.13], [0.917, 1.181, 10.052], [4.501, 2.947, 11.106], [3.457, 1.497, 5.544], [0.995, 10.457, 21.27], [4.499, 2.683, 21.479], [0.956, 4.977, 17.709], [3.8, 4.913, 17.024], [9.756, 2.435, 17.464], [7.998, 1.211, 22.859], [6.252, 3.899, 19.651], [7.994, 10.456, 21.272], [6.528, 1.828, 14.087], [2.479, 4.051, 19.627], [4.195, 2.601, 18.264], [6.246, 7.618, 23.29], [8.21, 7.745, 19.156], [4.497, 1.209, 22.858], [9.736, 5.912, 16.917], [6.647, 1.253, 16.525], [4.343, 9.714, 15.873], [2.746, 9.048, 21.755], [9.747, 3.801, 21.775], [9.744, 5.175, 23.244], [2.747, 2.361, 23.294], [2.568, 6.424, 16.08], [6.246, 9.048, 21.755], [0.962, 9.618, 18.947], [1.002, 2.939, 18.441], [8.069, 3.338, 18.819], [4.474, 4.739, 18.986], [4.509, 8.037, 18.805], [3.869, 0.907, 19.306], [7.995, 6.467, 22.869], [4.496, 6.468, 22.869], [6.327, 8.621, 19.617], [9.745, 7.616, 23.29], [6.245, 10.422, 23.222], [8.291, 7.431, 17.206], [2.744, 5.175, 23.244], [6.247, 3.799, 21.776], [0.438, 10.201, 17.165], [7.99, 10.454, 12.904], [1.244, 7.77, 18.387], [0.996, 6.467, 22.868], [6.675, 6.992, 14.814], [4.494, 5.207, 21.29], [0.997, 1.211, 22.858], [9.91, 3.554, 19.682], [3.895, 7.895, 16.847], [4.483, 10.139, 17.995], [0.995, 5.209, 21.288], [6.246, 5.176, 23.243], [7.996, 5.209, 21.289], [2.91, 9.292, 19.696], [0.996, 2.686, 21.479], [9.749, 10.42, 23.223], [2.745, 7.617, 23.288], [4.566, 1.202, 15.942], [4.496, 7.931, 21.473], [0.995, 7.93, 21.471], [9.746, 9.046, 21.755], [8.367, 0.594, 15.662], [9.674, 6.38, 19.247], [2.748, 3.8, 21.775], [9.747, 2.36, 23.297], [7.996, 7.93, 21.472], [7.998, 2.685, 21.48], [3.276, 6.491, 19.332], [5.679, 6.355, 18.369], [1.243, 6.061, 19.403], [6.249, 2.36, 23.297], [2.747, 10.422, 23.223], [1.913, 1.163, 19.045], [9.602, 9.108, 19.606], [4.491, 10.456, 21.27], [10.334, 1.1, 16.028], [1.051, 7.2, 11.516], [6.363, 9.673, 16.288], [9.888, 9.567, 12.597], [2.634, 9.706, 14.885], [1.702, 2.366, 16.542], [6.75, 6.157, 16.716], [6.97, 4.47, 13.788], [8.505, 6.32, 12.965], [4.468, 3.511, 14.326], [7.209, 1.621, 18.306], [9.334, 4.419, 13.061], [2.274, 4.65, 14.968], [3.583, 3.058, 16.13], [9.175, 8.615, 14.314], [8.072, 4.794, 17.529], [0.707, 6.991, 15.916], [10.215, 7.027, 14.201], [5.368, 9.516, 13.869], [7.466, 9.283, 14.622]]}, "run_times": ["melt and quench of 2 cells with the learned potential PET-MAD, 64 runs (164 atoms): 2,145 to 4,724 s each on 4 vCPUs (AMD EPYC, Intel Xeon).", "r²SCAN relaxation, 127 runs (164 atoms): 98 to 1,416 s each on 16 vCPUs (AMD EPYC, Intel Xeon).", "HSE06 single point, 4 runs (164 atoms): 370 to 740 s each on 16 vCPUs (AMD EPYC, Intel Xeon)."]}